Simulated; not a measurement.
{"series": "Core levels after adsorption of GaMe3 on NHx-ended nitrides", "what_changes": "the nitride", "about": "These values are gathered from the members' own records, and the series may have further members that aren't given here. A pair of members is compared in the methods that have both. The methods disagree on it if two put it in opposite orders, each by more than any stated margin, and it's otherwise too close to tell if one is within that margin. Signs are counted likewise. A percentage is null where the mean size is within the margin. Agreement between methods doesn't show that they're right.", "quantities": [{"quantity": "Ga 2p3/2 binding energy from the clean face's vacuum level, in eV", "methods_and_checks": ["Plane-wave PAW DFT in VASP 6.6.1, as the difference of total energies with and without a core hole, corrected on a surface for the hole's periodic images. Each functional takes the same structure, which r²SCAN+rVV10 in our DFT code relaxed, mostly from a learned potential's proposal. Each element's binding energies are tied to one measured line, so the functionals' agreement on their size shows little, and it's their changes between members that test them. The runs have a frozen core, and on our test molecules r²SCAN's 2p shifts of Al, Si, P and S were on average 6 to 7% larger than all-electron PySCF's, by up to 0.6 eV, and some metals' were off by as large a share or more. A small shift whose initial- and final-state parts nearly cancel can be off by a larger one. A member with unlike atoms of an element gives the sort that its note names. Unless the quantity names an element, that atom can be of another element from one member to the next, as the one that binds comes first. Outside metals each face has its own zero, its vacuum level, so a change of binding energy between faces includes that of their potentials, and spectra wouldn't show it as it stands. Members can differ in their site and coverage, and their own records have the known errors."], "members": [{"member": "AlN(0001), with NH₂ on three in four of the top Al atoms and NH₃ on the rest", "note": "2p3/2 of Ga in GaMe3, bonded to 3 C, and to N of the surface; its own record has a doubt; its sort is unchecked against measurements", "r²SCAN": 1120.43, "HSE06": 1120.44, "PBEsol": 1120.32}, {"member": "β-Si₃N₄(0001) with 6.0 NH₂ and 6.0 NH per nm²", "note": "2p3/2 of Ga in GaMe3, bonded to 3 C, and to N of the surface; its sort is unchecked against measurements", "r²SCAN": 1120.03, "HSE06": 1120.03, "PBEsol": 1119.92}], "agreement": {"margin": 0.1, "all methods": {"on_each_member's_sign": {"agree": 2, "disagree": 0}, "on_each_pair's_order": {"agree": 1, "disagree": 0}}, "HSE06 against r²SCAN": {"on_each_member's_sign": {"agree": 2, "disagree": 0}, "on_each_pair's_order": {"agree": 1, "disagree": 0}, "mean_difference": 0.005, "mean_absolute_difference_as_percent_of_the_mean_size": 0.0, "mean_absolute_difference_in_changes_between_members_as_percent_of_their_mean_size": 2.5}, "PBEsol against r²SCAN": {"on_each_member's_sign": {"agree": 2, "disagree": 0}, "on_each_pair's_order": {"agree": 1, "disagree": 0}, "mean_difference": -0.11, "mean_absolute_difference_as_percent_of_the_mean_size": 0.0, "mean_absolute_difference_in_changes_between_members_as_percent_of_their_mean_size": 0.0}}}, {"quantity": "shift from free GaMe3's Ga bonded to 3 C, in eV", "methods_and_checks": ["Plane-wave PAW DFT in VASP 6.6.1, as the difference of total energies with and without a core hole, corrected on a surface for the hole's periodic images. Each functional takes the same structure, which r²SCAN+rVV10 in our DFT code relaxed, mostly from a learned potential's proposal. Each element's binding energies are tied to one measured line, so the functionals' agreement on their size shows little, and it's their changes between members that test them. The runs have a frozen core, and on our test molecules r²SCAN's 2p shifts of Al, Si, P and S were on average 6 to 7% larger than all-electron PySCF's, by up to 0.6 eV, and some metals' were off by as large a share or more. A small shift whose initial- and final-state parts nearly cancel can be off by a larger one. A member with unlike atoms of an element gives the sort that its note names. Unless the quantity names an element, that atom can be of another element from one member to the next, as the one that binds comes first. Outside metals each face has its own zero, its vacuum level, so a change of binding energy between faces includes that of their potentials, and spectra wouldn't show it as it stands. Members can differ in their site and coverage, and their own records have the known errors."], "members": [{"member": "AlN(0001), with NH₂ on three in four of the top Al atoms and NH₃ on the rest", "note": "2p3/2 of Ga in GaMe3, bonded to 3 C, and to N of the surface; counted from free GaMe3's Ga bonded to 3 C; its own record has a doubt; its sort is unchecked against measurements", "r²SCAN": -2.72, "HSE06": -2.72, "PBEsol": -2.75}, {"member": "β-Si₃N₄(0001) with 6.0 NH₂ and 6.0 NH per nm²", "note": "2p3/2 of Ga in GaMe3, bonded to 3 C, and to N of the surface; counted from free GaMe3's Ga bonded to 3 C; its sort is unchecked against measurements", "r²SCAN": -3.12, "HSE06": -3.13, "PBEsol": -3.15}], "agreement": {"margin": 0.1, "all methods": {"on_each_member's_sign": {"agree": 2, "disagree": 0}, "on_each_pair's_order": {"agree": 1, "disagree": 0}}, "HSE06 against r²SCAN": {"on_each_member's_sign": {"agree": 2, "disagree": 0}, "on_each_pair's_order": {"agree": 1, "disagree": 0}, "mean_difference": -0.005, "mean_absolute_difference_as_percent_of_the_mean_size": 0.2, "mean_absolute_difference_in_changes_between_members_as_percent_of_their_mean_size": 2.5}, "PBEsol against r²SCAN": {"on_each_member's_sign": {"agree": 2, "disagree": 0}, "on_each_pair's_order": {"agree": 1, "disagree": 0}, "mean_difference": -0.03, "mean_absolute_difference_as_percent_of_the_mean_size": 1.0, "mean_absolute_difference_in_changes_between_members_as_percent_of_their_mean_size": 0.0}}}, {"quantity": "C 1s binding energy from the clean face's vacuum level, in eV", "methods_and_checks": ["Plane-wave PAW DFT in VASP 6.6.1, as the difference of total energies with and without a core hole, corrected on a surface for the hole's periodic images. Each functional takes the same structure, which r²SCAN+rVV10 in our DFT code relaxed, mostly from a learned potential's proposal. Each element's binding energies are tied to one measured line, so the functionals' agreement on their size shows little, and it's their changes between members that test them. The runs have a frozen core, and on our test molecules r²SCAN's 2p shifts of Al, Si, P and S were on average 6 to 7% larger than all-electron PySCF's, by up to 0.6 eV, and some metals' were off by as large a share or more. A small shift whose initial- and final-state parts nearly cancel can be off by a larger one. A member with unlike atoms of an element gives the sort that its note names. Unless the quantity names an element, that atom can be of another element from one member to the next, as the one that binds comes first. Outside metals each face has its own zero, its vacuum level, so a change of binding energy between faces includes that of their potentials, and spectra wouldn't show it as it stands. Members can differ in their site and coverage, and their own records have the known errors."], "members": [{"member": "AlN(0001), with NH₂ on three in four of the top Al atoms and NH₃ on the rest", "note": "1s of C in GaMe3, bonded to 3 H and Ga; its own record has a doubt; its sort is unchecked against measurements", "r²SCAN": 287.46, "HSE06": 287.47, "PBEsol": 287.53}, {"member": "β-Si₃N₄(0001) with 6.0 NH₂ and 6.0 NH per nm²", "note": "1s of C in GaMe3, bonded to 3 H and Ga; its sort is unchecked against measurements", "r²SCAN": 287.19, "HSE06": 287.2, "PBEsol": 287.27}], "agreement": {"margin": 0.1, "all methods": {"on_each_member's_sign": {"agree": 2, "disagree": 0}, "on_each_pair's_order": {"agree": 1, "disagree": 0}}, "HSE06 against r²SCAN": {"on_each_member's_sign": {"agree": 2, "disagree": 0}, "on_each_pair's_order": {"agree": 1, "disagree": 0}, "mean_difference": 0.01, "mean_absolute_difference_as_percent_of_the_mean_size": 0.0, "mean_absolute_difference_in_changes_between_members_as_percent_of_their_mean_size": 0.0}, "PBEsol against r²SCAN": {"on_each_member's_sign": {"agree": 2, "disagree": 0}, "on_each_pair's_order": {"agree": 1, "disagree": 0}, "mean_difference": 0.075, "mean_absolute_difference_as_percent_of_the_mean_size": 0.0, "mean_absolute_difference_in_changes_between_members_as_percent_of_their_mean_size": 3.7}}}, {"quantity": "shift from free GaMe3's C bonded to 3 H and Ga, in eV", "methods_and_checks": ["Plane-wave PAW DFT in VASP 6.6.1, as the difference of total energies with and without a core hole, corrected on a surface for the hole's periodic images. Each functional takes the same structure, which r²SCAN+rVV10 in our DFT code relaxed, mostly from a learned potential's proposal. Each element's binding energies are tied to one measured line, so the functionals' agreement on their size shows little, and it's their changes between members that test them. The runs have a frozen core, and on our test molecules r²SCAN's 2p shifts of Al, Si, P and S were on average 6 to 7% larger than all-electron PySCF's, by up to 0.6 eV, and some metals' were off by as large a share or more. A small shift whose initial- and final-state parts nearly cancel can be off by a larger one. A member with unlike atoms of an element gives the sort that its note names. Unless the quantity names an element, that atom can be of another element from one member to the next, as the one that binds comes first. Outside metals each face has its own zero, its vacuum level, so a change of binding energy between faces includes that of their potentials, and spectra wouldn't show it as it stands. Members can differ in their site and coverage, and their own records have the known errors."], "members": [{"member": "AlN(0001), with NH₂ on three in four of the top Al atoms and NH₃ on the rest", "note": "1s of C in GaMe3, bonded to 3 H and Ga; counted from free GaMe3's C bonded to 3 H and Ga; its own record has a doubt; its sort is unchecked against measurements", "r²SCAN": -2.12, "HSE06": -2.13, "PBEsol": -2.14}, {"member": "β-Si₃N₄(0001) with 6.0 NH₂ and 6.0 NH per nm²", "note": "1s of C in GaMe3, bonded to 3 H and Ga; counted from free GaMe3's C bonded to 3 H and Ga; its sort is unchecked against measurements", "r²SCAN": -2.39, "HSE06": -2.4, "PBEsol": -2.41}], "agreement": {"margin": 0.1, "all methods": {"on_each_member's_sign": {"agree": 2, "disagree": 0}, "on_each_pair's_order": {"agree": 1, "disagree": 0}}, "HSE06 against r²SCAN": {"on_each_member's_sign": {"agree": 2, "disagree": 0}, "on_each_pair's_order": {"agree": 1, "disagree": 0}, "mean_difference": -0.01, "mean_absolute_difference_as_percent_of_the_mean_size": 0.4, "mean_absolute_difference_in_changes_between_members_as_percent_of_their_mean_size": 0.0}, "PBEsol against r²SCAN": {"on_each_member's_sign": {"agree": 2, "disagree": 0}, "on_each_pair's_order": {"agree": 1, "disagree": 0}, "mean_difference": -0.02, "mean_absolute_difference_as_percent_of_the_mean_size": 0.9, "mean_absolute_difference_in_changes_between_members_as_percent_of_their_mean_size": 0.0}}}, {"quantity": "shift from the substrate's own line, of a surface atom that the species has changed, in eV", "methods_and_checks": ["Plane-wave PAW DFT in VASP 6.6.1, as the difference of total energies with and without a core hole, corrected on a surface for the hole's periodic images. Each functional takes the same structure, which r²SCAN+rVV10 in our DFT code relaxed, mostly from a learned potential's proposal. Each element's binding energies are tied to one measured line, so the functionals' agreement on their size shows little, and it's their changes between members that test them. The runs have a frozen core, and on our test molecules r²SCAN's 2p shifts of Al, Si, P and S were on average 6 to 7% larger than all-electron PySCF's, by up to 0.6 eV, and some metals' were off by as large a share or more. A small shift whose initial- and final-state parts nearly cancel can be off by a larger one. A member with unlike atoms of an element gives the sort that its note names. Unless the quantity names an element, that atom can be of another element from one member to the next, as the one that binds comes first. Outside metals each face has its own zero, its vacuum level, so a change of binding energy between faces includes that of their potentials, and spectra wouldn't show it as it stands. Members can differ in their site and coverage, and their own records have the known errors."], "members": [{"member": "AlN(0001), with NH₂ on three in four of the top Al atoms and NH₃ on the rest", "note": "1s of surface N bonded to 2 H and Al, and to Ga of the species; its own record has a doubt; its sort is unchecked against measurements. Its polar slab has a field that, by a PBEsol test of one ending, lowers the top's lines against the substrate's own by roughly 0.55 eV, which can be most of a shift.", "r²SCAN": 1.0, "HSE06": 0.97, "PBEsol": 0.89}, {"member": "β-Si₃N₄(0001) with 6.0 NH₂ and 6.0 NH per nm²", "note": "1s of surface N bonded to 2 H and Si, and to Ga of the species; its sort is unchecked against measurements", "r²SCAN": 2.12, "HSE06": 2.13, "PBEsol": 1.96}], "agreement": {"margin": 0.1, "all methods": {"on_each_member's_sign": {"agree": 2, "disagree": 0}, "on_each_pair's_order": {"agree": 1, "disagree": 0}}, "HSE06 against r²SCAN": {"on_each_member's_sign": {"agree": 2, "disagree": 0}, "on_each_pair's_order": {"agree": 1, "disagree": 0}, "mean_difference": -0.01, "mean_absolute_difference_as_percent_of_the_mean_size": 1.3, "mean_absolute_difference_in_changes_between_members_as_percent_of_their_mean_size": 3.6}, "PBEsol against r²SCAN": {"on_each_member's_sign": {"agree": 2, "disagree": 0}, "on_each_pair's_order": {"agree": 1, "disagree": 0}, "mean_difference": -0.135, "mean_absolute_difference_as_percent_of_the_mean_size": 8.7, "mean_absolute_difference_in_changes_between_members_as_percent_of_their_mean_size": 4.5}}}]}